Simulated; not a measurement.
{"formula": "Cs2CaP2O6", "space_group": "R-3m", "property": "relaxed structure and formation energy", "method": {"name": "r²SCAN", "program": "dft", "known_error": "On oxides and halides in our tests, it missed measured formation enthalpies by 0.07 eV per atom and volumes by 1% on average. Its competing phases and elements may have used any of our builds. Put on one zero, their energies agreed within 0.13 meV per atom in nine of ten, but about one magnetic run in fifty ended in another state."}, "notes": ["A learned potential took the relaxation's first steps, and DFT finished it. No distortion of lower symmetry was looked for, except any that an order of spins or orbitals brings, so the crystal may be unstable against one.", "The hull is built from a list of measured and predicted phases of these elements, in the same method. Most of those were relaxed by a learned potential and then loosely by DFT, which in a few left the potential's cell as it was.", "The formation energy is relative to bcc Cs, fcc Ca, black P (measured enthalpies usually start from red P or else from white P, which lies higher) and O₂ molecules.", "Our list of phases has no other structure of this formula, so none was compared.", "The gap in r²SCAN is typically 20 to 30% too narrow, by our tests."], "values": {"formation_energy_eV_per_atom": -2.619, "energy_above_hull_meV_per_atom": 9, "cohesive_energy_eV_per_atom": 5.1, "band_gap_eV": 5.71, "gap_is_direct": false, "least_direct_gap_eV": 6.18, "density_g_per_cm3": 4.27, "volume_Å3_per_atom": 16.41, "magnetic_order": "none", "dimensions_of_bonding": 3, "is_polar": false, "nearest_neighbours_Å": {"P–O": 1.54, "Ca–O": 2.4, "Cs–O": 3.08}, "neighbours": {"Cs": "12 O (6 at 3.08, 3 at 3.28 and 3 at 3.44 Å) [distorted CsO₁₂ cuboctahedron]", "Ca": "6 O at 2.40 Å [CaO₆ octahedron, angles 87 to 93°]", "P": "3 O at 1.54 Å and 1 P at 2.22 Å", "O": "1 P at 1.54 Å, 1 Ca at 2.40 Å and 4 Cs (2 at 3.08, 1 at 3.28 and 1 at 3.44 Å)"}, "shortest_distances_of_other_pairs_Å": {"Cs–P": 3.49, "Cs–Ca": 3.89}, "lowest_mixture_of_other_formulas": [{"formula": "Cs2CaP2O7", "space_group": "P2_1/m", "share_of_atoms": 0.574, "formation_energy_eV_per_atom": -2.719, "structure_is_by_analogy": true}, {"formula": "CsCaPO4", "space_group": "P2_1/m", "share_of_atoms": 0.301, "formation_energy_eV_per_atom": -2.851, "structure_is_from": "Alexandria"}, {"formula": "Cs3PO4", "space_group": "Pnma", "share_of_atoms": 0.077, "formation_energy_eV_per_atom": -2.348, "structure_is_from": "the Materials Project"}, {"formula": "Cs3P7", "space_group": "P4_1", "share_of_atoms": 0.048, "formation_energy_eV_per_atom": -0.558, "structure_is_from": "the Materials Project"}], "energy_above_that_mixture_meV_per_atom": 9}, "structure": {"cell": {"a": 6.045, "c": 17.112}, "sites": [["Cs", "6c", 0, 0, 0.2274], ["Ca", "3a", 0, 0, 0], ["P", "6c", 0, 0, 0.435], ["O", "18h", 0.1407, 0.8593, 0.5907]], "relaxed_in": "r²SCAN", "before_relaxation": {"source": "a guess, made by putting other elements into another crystal's structure, and relaxing or resizing it with learned potentials", "space_group": "R-3m", "cell": {"a": 6.049, "c": 17.064}, "sites": [["Cs", "6c", 0, 0, 0.227], ["Ca", "3a", 0, 0, 0], ["P", "6c", 0, 0, 0.4347], ["O", "18h", 0.1409, 0.8591, 0.591]]}}, "notes_on_the_results": {"notes": ["Through its 6 O, Ca shares corners with 6 P. Through its 3 O, P shares corners with 3 Ca. That count leaves out Cs.", "The relaxed crystal is itself among the listed phases, one built by analogy with a form of Rb₂CaP₂O₆.", "No moments survive from a start with parallel spins.", "The band gap is indirect, from the zone-boundary point k = (0, 0, 1.5) to Γ. The least direct gap lies at the zone-boundary point k = (0, 0, 1.5). Here k is in the reciprocal axes of the conventional cell."]}, "run_times": {"relaxation_and_ground_state": ["The learned potential PET-MAD, first guess at the structure, which DFT may not use (11 atoms): 10 s on 4 vCPUs (Intel Xeon).", "r²SCAN single point, 2 runs (11 atoms): 9 s (6×6×6 k-mesh) and 14 s (4×4×4 k-mesh, spin-polarised) on 4 vCPUs (Intel Xeon).", "r²SCAN relaxation (11 atoms, 4×4×4 k-mesh, 6 steps): 13 s on 4 vCPUs (Intel Xeon).", "r²SCAN single point with band energies, 3 runs (11 atoms, 4×4×4 k-mesh): from 8 s (bands at 7 k-points) to 13 s (bands at 60 k-points) on 4 vCPUs (Intel Xeon), summing to 30 s.", "Together these used 5.1 vCPU-minutes."]}}